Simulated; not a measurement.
{"formula": "Sr4CaO5", "space_group": "I4/m", "property": "point defect", "of": {"defect": "F on O's site", "site": ["O", "2b", 0, 0, 0.5]}, "method": {"name": "HSE06 supercell at one k-point, with the atoms held where r²SCAN left them after a search in PBEsol, and corrected for its size", "program": "VASP 6.6.1, with our DFT code for the band gap and the permittivities, and pydefect 0.10.1 for the correction", "known_error": "Twenty donors' levels were 0.13 eV from measured ones on average, but the eight deeper than 0.1 eV were 0.3 off and the worst 1.2."}, "notes": ["Charges from +1 to −1 were calculated, in a supercell of 50 atoms whose images lie 9.5 Å apart. There, at one mean-value k-point, away from Γ, VASP relaxed eleven defect structures with PBEsol, and then, with r²SCAN, the best at each charge that the defect held. A relaxation stops, often at its first step in the second functional, once it is predicted to gain under 4 meV more in the first or 8 meV in the second, and that gain is counted. One that runs out of steps may have up to 50 meV left. The size correction (after Kumagai and Oba) uses a static permittivity of 18 to 23 by axis. Of two sites it is on the one that is lowest at a charge of +1, by 0.04 eV in PBEsol. Its other charges were started only there, and on another site its levels may differ.", "Only the nearest neighbours are listed, so longer bonds may be left out.", "The remaining notes are on the crystal's structure and ground state.", "The gap in r²SCAN is typically 20 to 30% too narrow, by our tests."], "caution": "Some of these results are doubtful; see the notes after them.", "values": {"host_band_gap_eV": 4.89, "stable_charges": [1, 0], "further_charges_may_be_stable": true, "transition_levels": [{"charges": "+1/0", "above_valence_band_eV": 4.87, "below_conduction_band_eV": 0.02, "kind": "shallow donor"}]}, "structure": {"cell": {"a": 8.044, "c": 5.101}, "sites": [["Sr", "8h", 0.2021, 0.3995, 0], ["Ca", "2a", 0, 0, 0], ["O", "2b", 0, 0, 0.5], ["O", "8h", 0.0952, 0.7102, 0]], "relaxed_in": "r²SCAN", "starting_structure": "a calculated one from the Alexandria database"}, "ground_state": {"method": "r²SCAN", "program": "our DFT code", "energy_above_hull_meV_per_atom": 20, "magnetic_order": "none"}, "notes_on_the_results": {"notes": ["VASP then ran HSE06 on two of the defect's structures and on the perfect cell, with the atoms held. Those are the states that were stable in r²SCAN or might become so, and the hybrid hasn't tested any other charge. The valence-band top is the perfect cell's highest level, moved by r²SCAN's step from its k-point to the true top, and the gap of 4.9 eV is HSE06's by our DFT code.", "As the Fermi level rises through the gap, the defect's charge goes from +1 to 0. (+1/0) is shallow: no deeper state of its electron was found, and a hydrogen-like model with a calculated band mass of 0.53 free-electron masses binds it by roughly 0.02 eV. No negative state was found to be stable in the gap.", "Counting from the valence-band top, the study from r²SCAN's energies, in the same gap, has (+1/0) shallow, about 0.02 eV from the conduction-band bottom by a hydrogen-like model.", "At a charge of +1, it has 4 Sr at 2.61 Å and 2 Ca at 2.69 to 2.72 Å, where O had 4 Sr at 2.53 Å and 2 Ca at 2.55 Å.", "In HSE06 some of the charge is in a band at a charge of 0, so that state is left out.", "At a charge of −1 the extra electrons spread widely from each of the search's usual starting structures that settled in PBEsol, whose conduction band lies too low. So four distorted starting structures were relaxed again at a k-point where that band lies 0.66 eV higher. None gave a settled structure with those electrons localised in the gap. A DX centre isn't ruled out.", "These further numbers aren't settled. A state at a charge of 0 isn't counted, since some of the charge is in a band. If it is counted, then by HSE06's own states, at +1 and 0, (+1/0) lies 0.08 eV below the conduction-band bottom. The energy of so spread an electron depends on the cell. At its one k-point, the perfect crystal's lowest empty level lies 0.20 eV above the conduction-band bottom, and the electron gains up to 0.16 eV by exchange with itself.", "A shallow level's depth isn't the hybrid's own, since the model takes its mass and permittivity from the study in r²SCAN. HSE06 often makes so wide a gap too narrow, by a few tenths of an eV or, in the widest, by over 2 eV, so levels may lie further from one edge or both than is given, and one just inside the true gap may be missed."]}, "run_times": {"this_property": ["Our DFT code, r²SCAN single point (10 atoms, 48 k-points): 6 s on 4 vCPUs (AMD EPYC).", "Our DFT code, HSE06 single point with band energies (10 atoms, 45 k-points, bands at 2 k-points): 27 s on 16 vCPUs (AMD EPYC).", "Our DFT code, r²SCAN single point with band energies (10 atoms, 6×6×6 k-mesh, bands at 4 k-points): 10 s on 4 vCPUs (AMD EPYC).", "Our DFT code, r²SCAN DFPT Γ-point phonons, permittivity and Born charges with their ground state (10 atoms, 48 k-points, further k-points of its own for the field's response): 15 s on 16 vCPUs (AMD EPYC).", "pydefect, finite-size charge corrections, 11 runs: 2 to 3 s each on 4 vCPUs (AMD EPYC), summing to 24 s.", "Its runs, timed or not, include those on the perfect crystal, and the semilocal search for the defect's structures."]}}